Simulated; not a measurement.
{"formula": "KSr2PuO6", "space_group": "P2_1/c", "property": "magnetic ground state among collinear orders", "method": {"name": "r²SCAN", "program": "dft", "known_error": "On compounds of Ce, Yb and the actinides in our tests, it told rightly whether a magnet has a net moment or is an antiferromagnet in 29 of 41, and gave moments to 30 of 43 that have no magnetic order."}, "notes": ["The moments are spins alone, and a site's is that within a sphere whose radius is about 0.4 of its atom's shortest bond.", "A label such as O1 counts that element's sites, in the structure's order.", "The values with spin–orbit coupling rest on a further run, with no atom moved and the spins started along c. All the others leave it out. A small change in an actinide's spin doesn't show that the coupling matters little.", "A partly filled 5f shell has several states in r²SCAN, and a calculation can end in one that is up to 0.1 eV per atom above the lowest, with another gap and another ranking of the magnetic orders.", "The moments on plutonium are the spins alone, without the orbital moment, which opposes the spin and is usually as large or larger. The real moments on plutonium, and their order, may be quite different, or they may vanish.", "r²SCAN puts the filled 5f levels of plutonium too high and the empty ones too low, so the real gap may be much wider than r²SCAN's, as it was by 1.5 to 2 eV in our tests of three dioxides.", "With spin–orbit coupling a gap in r²SCAN is usually too narrow, so it needn't be nearer the real one than the gap without."], "caution": "Some of these results are doubtful; see the notes after them.", "structure": {"cell": {"a": 5.971, "b": 6.349, "c": 10.327, "beta": 123.47}, "sites": [["K", "2a", 0, 0, 0], ["Sr", "4e", 0.2163, 0.0499, 0.7338], ["Pu", "2d", 0.5, 0, 0.5], ["O", "4e", 0.1872, 0.1621, 0.4638], ["O", "4e", 0.2466, 0.7483, 0.899], ["O", "4e", 0.4238, 0.092, 0.2942]], "relaxed_in": "r²SCAN", "starting_structure": "a calculated one from the Alexandria database"}, "values": {"magnetic_order": "ferromagnetic", "kind_of_order_is_decided_in_this_method": false, "net_moment_μB_per_formula_unit": 1.0, "magnetisation_T": 0.071, "site_moments_μB": {"Pu": 1.16, "O1": -0.06, "O2": -0.07, "O3": -0.06}, "with_spin_orbit": {"sizes_of_spin_moments_μB": {"Pu": 1.07}, "net_spin_moment_μB_per_formula_unit": 0.97}, "without_it_on_the_same_k_points": {"sizes_of_spin_moments_μB": {"Pu": 1.16}, "net_spin_moment_μB_per_formula_unit": 1.0}, "list_of_orders": [{"order": "parallel spins", "energy_meV_per_magnetic_atom": 0}, {"order": "spins opposed in none of the Pu–Pu pairs at 5.97 Å, half at 6.06 Å and all at 6.35 Å", "energy_meV_per_magnetic_atom": 0.1}, {"order": "spins opposed in all of the Pu–Pu pairs at 5.97 Å, none at 6.06 Å and none at 6.35 Å", "energy_meV_per_magnetic_atom": 0.1}, {"order": "spins opposed in none of the Pu–Pu pairs at 5.97 Å, half at 6.06 Å and none at 6.35 Å", "energy_meV_per_magnetic_atom": 0.2}]}, "ground_state": {"method": "r²SCAN", "program": "dft", "energy_above_hull_meV_per_atom": 0}, "notes_on_the_results": {"notes": ["By their coarse meshes of k-points, the list's energies can be several meV off.", "The lowest orders that were compared lie within 1 meV per magnetic atom of each other, so in this method the crystal would order only below about 10 K, if at all, unless other pairs of spins couple more strongly.", "The magnetic order is undecided, since the lowest states are too close to rank with confidence. One of them has opposed spins and no net moment, and the values are for another.", "This is the lowest state found from nine collinear starts. The list's distances and energies, per Pu, are from rougher runs with fewer k-points, on the structure relaxed from parallel spins. With the full k-points, and relaxed only where that promised a gain, the best other state (spins opposed in all of the pairs at 5.97 Å, none at 6.06 Å and none at 6.35 Å) lies 0.1 meV per Pu higher. The gap depends on the order: in r²SCAN and on the same k-points, another state, with opposed spins and no net moment, has a gap that is 0.07 eV wider. The list leaves out further states, from +0.2 up."]}}